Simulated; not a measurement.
{"formula": "Ca3ZrSi2O9", "space_group": "P2_1/c", "property": "point defect", "of": {"defect": "Li on Ca's site", "site": ["Ca", "4e", 0.3646, 0.0788, 0.3871]}, "method": {"name": "r²SCAN supercell at one k-point, searched from several starting structures in PBEsol, corrected for its size, and set against HSE06's band edges", "program": "VASP 6.6.1, with our DFT code for the band edges and the permittivity, and pydefect 0.10.1 for the correction", "known_error": "Twenty-four acceptors' levels were 0.26 eV from measured ones on average, and mostly too deep, and localised holes were up to 0.8 eV too deep; formation energies were 0.5 eV off for Schottky and Frenkel pairs, nearly all in halides, and a like calculation of neutral oxygen vacancies was 0.8 eV off."}, "notes": ["Charges from +1 to −1 were calculated, in a supercell of 120 atoms whose images lie 12.6 Å apart. There, at one mean-value k-point, away from Γ, VASP relaxed twelve defect structures with PBEsol, and then, with r²SCAN, the best at each charge that the defect held. A relaxation stops, often at its first step in the second functional, once it is predicted to gain under 4 meV more in the first or 8 meV in the second, and that gain is counted. One that runs out of steps may have up to 50 meV left. The size correction (after Kumagai and Oba) uses a static permittivity of 10.1 to 12.6 by axis. Of three sites it is on the one that is lowest at a charge of −1, by 0.16 and 0.33 eV in PBEsol. Its other charges were started only there, and on another site its levels may differ.", "The remaining notes are on the crystal's structure and ground state.", "The gap in r²SCAN is typically 20 to 30% too narrow, by our tests."], "caution": "Some of these results are doubtful; see the notes after them.", "structure": {"cell": {"a": 7.374, "b": 10.181, "c": 10.425, "beta": 91.09}, "sites": [["Ca", "4e", 0.1183, 0.1721, 0.0883], ["Ca", "4e", 0.3646, 0.0788, 0.3871], ["Ca", "4e", 0.3732, 0.6955, 0.4003], ["Zr", "4e", 0.1228, 0.5643, 0.1149], ["Si", "4e", 0.1674, 0.6234, 0.6833], ["Si", "4e", 0.4017, 0.1352, 0.809], ["O", "4e", 0.0856, 0.0047, 0.2532], ["O", "4e", 0.095, 0.111, 0.511], ["O", "4e", 0.1063, 0.7363, 0.2436], ["O", "4e", 0.1418, 0.6191, 0.5308], ["O", "4e", 0.3061, 0.5002, 0.2631], ["O", "4e", 0.3425, 0.6083, 0.0154], ["O", "4e", 0.3557, 0.235, 0.2246], ["O", "4e", 0.3792, 0.1679, 0.9585], ["O", "4e", 0.3834, 0.6063, 0.7265]], "relaxed_in": "r²SCAN", "starting_structure": "a measured one from the Crystallography Open Database"}, "values": {"host_band_gap_eV": 6.33, "stable_charges": [0, -1], "further_charges_may_be_stable": true, "transition_levels": [{"charges": "0/-1", "above_valence_band_eV": 1.47, "below_conduction_band_eV": 4.87, "kind": "hole localised at the defect"}], "formation_energy_with_fermi_level_at_valence_band_top_eV": {"0": 1.88, "-1": 3.35}, "formation_energy_with_fermi_level_in_mid_gap_eV": 0.18, "growth_for_these_energies": {"favours_the_defect": "most", "chemical_potentials_from_elements_at_0_K_eV": {"Li": -2.97, "Ca": -5.92}, "in_equilibrium_with": ["O₂ gas at 1000 K and 1 bar", "solid ZrO₂ from the Materials Project", "solid CaSiO₃ from the Materials Project", "solid Li₂SiO₃ from the Materials Project"]}, "unpaired_electrons": {"0": 1, "-1": 0}, "capture_of_a_carrier": {"charge_before": 0, "captures": "electron", "zero_phonon_line_eV": 4.87, "relaxation_energy_eV": 1.28, "mean_phonon_energy_meV": 73, "huang_rhys_factor": 17.6, "classical_barrier_to_nonradiative_capture_eV": 2.53, "emission_peak_if_radiative_eV": 3.59, "emission_width_at_300_K_eV": 0.76}}, "ground_state": {"method": "r²SCAN", "program": "our DFT code", "energy_above_hull_meV_per_atom": 0, "magnetic_order": "none"}, "notes_on_the_results": {"notes": ["Aligned by the mean electrostatic potential, HSE06's valence-band top lies 0.77 eV below r²SCAN's, and its conduction-band bottom 0.36 eV above r²SCAN's, whose gap is 5.21 eV with the supercell's settings. Unless it is said below, a deep level stays put while those edges move, so its depth changes by that edge's shift.", "At the level (0/−1) the hole is localised on a single O (one with 2 Ca and 1 Si neighbours). Its energy is taken from the orbital that it empties, in the distorted cell with that orbital filled, since r²SCAN would spread it out, and moves with the valence-band top from r²SCAN to HSE06. It isn't known whether the defect can turn positive, since no starting structure put a second hole into the first one's distortion.", "At a charge of −1, it has 5 O at 2.13 to 2.30 Å, where Ca had 7 O at 2.32 to 2.69 Å (of which 2 O are now 3.04 to 3.35 Å away), and lies 0.5 Å off the site. At a charge of 0 the defect has the localised hole. 77% of its orbital is on one O, with 16% in all on two more O nearby. The first O's bond to Si, of 1.60 Å, lengthens by 0.06 Å, and its 2 bonds to Ca, of 2.30 to 2.34 Å, lengthen by between 0.14 and 0.18 Å.", "At a charge of 0 the defect can capture an electron from the conduction-band bottom, which frees 4.87 eV. The atoms then move, by 2.3 amu^½ Å in mass-weighted distance, and give 1.28 eV to phonons, so the emission peaks at 3.59 eV. Of that relaxation, 0.39 eV is the correction for the cell's size, mostly for the ions' polarisation beyond it. The motion and its forces are only those within the cell. By the forces that set off that motion, the phonons' mean energy is 73 meV, and so the Huang–Rhys factor is 18. That makes the band 0.72 eV wide at half its height in the cold, and 0.76 eV at 300 K. The two states' parabolas cross 2.5 eV up, which is the classical barrier to capture without light. Any error in HSE06's gap passes into these energies. Stiff modes rule the phonons' mean energy, so the Huang–Rhys factor is a lower bound. The electron is taken from its band's edge, though by this method it first traps itself in this crystal, by 1.03 eV, which would lower the zero-phonon line by as much. In our tests in GaN, this method's emission peaks were 0.15 to 0.9 eV too low.", "By this method a hole also traps itself in the perfect crystal, by 0.93 eV, so no more than the rest of its depth binds it to the defect.", "With the Fermi level at the valence-band top, the formation energy is 3.27 eV at a charge of +1. By these runs that charge is never stable, and in a larger cell the defect may not keep it.", "O₂ is taken as no richer than at 1000 K and 1 bar, and all else is at 0 K. With the Fermi level less than 2.98 eV below the conduction-band bottom its energy is below zero, so it would form until it had pushed the Fermi level back.", "Only the nearest neighbours are listed, so longer bonds may be left out. HSE06 often makes so wide a gap too narrow, by a few tenths of an eV or, in the widest, by over 2 eV, so levels may lie further from one edge or both than is given, and one just inside the true gap may be missed. The edges' error also passes into the formation energies of charged states, and of those with a shallow or localised carrier."]}, "run_times": {"this_property": ["Our DFT code, r²SCAN single point (60 atoms, 12 k-points): 11 s on 16 vCPUs (AMD EPYC).", "Our DFT code, HSE06 single point with band energies (60 atoms, 12 k-points, bands at 4 k-points): 5.7 min on 32 vCPUs (AMD EPYC).", "Our DFT code, r²SCAN single point with band energies (60 atoms, 36 k-points, bands at 4 k-points): 20 s on 16 vCPUs (AMD EPYC).", "Our DFT code, r²SCAN DFPT Γ-point phonons, permittivity and Born charges with their ground state (60 atoms, 12 k-points, further k-points of its own for the field's response): 5.7 min on 16 vCPUs (AMD EPYC).", "pydefect, finite-size charge corrections, 22 runs: 2 to 5 s each on 4 vCPUs, summing to 67 s.", "Its runs, timed or not, include those on the perfect crystal, and any on an element, but not those behind its hull of competing phases."]}}